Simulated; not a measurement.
{"formula": "Pt6Cu5Sn", "space_group": "Immm", "property": "Bader charges", "method": {"name": "r²SCAN, with Bader's analysis of the density", "program": "our DFT code", "known_error": "In our tests on over 100 crystals, our DFT code's and VASP's mean charges of an element differed by 0.01 e in the median, and by about 0.3 e at most, in perchlorates, where our DFT code's match a calculation with all the electrons."}, "notes": ["Sites are numbered by element in the order of the structure's list, and are given only where an element's atoms differ by 0.05 e or more.", "A Bader charge is not an oxidation state: in a salt it's usually smaller, and in an alloy it also counts how the atoms share the space.", "Our own script averages the atoms' charges, and gives any maximum of the density on a bond between two like atoms of a non-metal or metalloid to those atoms.", "Electrons between the atoms, as in an electride, count as an atom's unless the density has a maximum there.", "The values leave out spin–orbit coupling."], "values": {"mean_charges_e": {"Pt": -0.51, "Cu": 0.38, "Sn": 1.15}, "charges_of_unlike_sites_e": {"Pt1": -0.55, "Pt2": -0.49}, "mean_basin_volumes_Å3": {"Pt": 17.4, "Cu": 10.3, "Sn": 13.3}}, "structure": {"cell": {"a": 3.988, "b": 7.106, "c": 11.943}, "sites": [["Pt", "4g", 0, 0.2384, 0], ["Pt", "8l", 0, 0.2544, 0.3314], ["Cu", "2b", 0, 0.5, 0.5], ["Cu", "4i", 0, 0, 0.1698], ["Cu", "4j", 0.5, 0, 0.3288], ["Sn", "2c", 0.5, 0.5, 0]], "relaxed_in": "r²SCAN", "starting_structure": "a calculated one from the Alexandria database"}, "ground_state": {"method": "r²SCAN", "program": "our DFT code", "energy_above_hull_meV_per_atom": 1, "magnetic_order": "none"}, "run_times": {"this_property": ["Our DFT code, r²SCAN single point with Bader charges (12 atoms, 540 k-points): 19 s on 16 vCPUs (AMD EPYC)."]}}